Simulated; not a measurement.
{"fragment": "CoH", "formula": "CoH", "face": "CoSi₂(111)", "about": "Part of a network of reactions for the thermal atomic layer deposition of CoSi2 on itself. The slab was cut from the crystal at rev-vdW-DF2's lattice (a = 5.349 Å), and is 10.7 Å thick, with its lowest 50% of atoms held and Si outermost. In rev-vdW-DF2 it had the lowest surface energy of 18 endings of 9 low-index faces that aren't polar, each in its smallest cell, at chemical potentials midway between those of the film's equilibria with its two neighbouring solids. In rev-vdW-DF2's tests of this slab with Cl, CO and an adatom, a finer k-mesh than the energies' moved an energy of adsorption by up to 0.02 eV (1.6%), a wider cell (where the site was the same) by 0.01 eV (1.2%), and more held layers by 0.09 eV (7.5%), where the percentages are of those energies' mean size.", "method": "Plane-wave PAW DFT. rev-vdW-DF2 made the structures and vibrations, from starts that learned potentials proposed, and r²SCAN+rVV10, optB88-vdW and RPBE are single points on those structures. optB88-vdW is close kin to rev-vdW-DF2, so their agreement shows little, and RPBE has no dispersion, so it binds large fragments too weakly. A star marks what is adsorbed. Each fragment is alone in its cell on a clean face, where a film that grows is crowded and rough. Energies are electronic, with no zero-point energy unless they say so. The slab is Co36Si72, with its lowest 54 atoms held, in a cell of 1.12 nm² by 25 Å, with a dipole correction. Its k-mesh is 2×2 shifted for structures and 3×3 shifted for energies, which are extrapolated from a Gaussian smearing of 0.2 eV. Each energy had a search for lower electronic states. rev-vdW-DF2's also tested for a magnet, and the other methods have spin only where it found one. Free molecules and solids were relaxed in rev-vdW-DF2 too, in cells and meshes of their own, and each method has one cutoff for them and the slab. Atoms count as bonded within 1.22 times the sum of their covalent radii plus 0.1 Å, and hollows of different stacking aren't told apart. Wavenumbers are with the slab held still, so by the reduced mass the stretch of a bond to one of its atoms is too low, by up to about half where that atom is much the lighter.", "search": "The learned potential PET-MAD relaxed 32 starts, which were made by docking it at random sites. It then tried 16 changes to the lowest. Another learned potential relaxed 48 more starts. DFT relaxed 2 of the proposed structures.", "known_errors": ["Against 9 binding energies of H, O and small molecules on Ru, Rh and Ir, derived from measurements, the mean absolute error was 0.33 eV (29% of the mean size) in rev-vdW-DF2, 0.49 (43%) in r²SCAN+rVV10, 0.33 (29%) in optB88-vdW and 0.29 (25%) in RPBE. In rev-vdW-DF2, all of them were too strong. RPBE's error is mostly that of NH₃ and two alkanes, which it binds too weakly or not at all. In rev-vdW-DF2, 7 differences between them of over 0.2 eV (0.61 on average) were 25% off, and 100% had the right sign. So rev-vdW-DF2 missed our pass mark (0.2 eV and 25%, with differences under 50% off and 85% right in sign). Trends between faces are barely tested. No measured case had a halogen, a precursor or a large ligand, or was on Mo or a compound.", "In all 26 whole reactions that were checked against tabulated enthalpies (of metal halides, carbonyls and RuO₄), all four methods put the way from the gaseous precursor to the film too far uphill, by a mean 1.6 to 1.9 eV a molecule (47% to 57% of the mean size). Their spread doesn't show this error, and how it's shared among the steps is unknown.", "A random 75 early fragments were searched again, about three times as hard and from another seed. In rev-vdW-DF2 that found a state over 0.1 eV lower (3% of a mean formation energy) in 6 of them, by at most 0.8 eV. The larger ones among them had had about 50 to 65 starts on PET-MAD, where later ones have 112."], "formation_energy_eV": {"reaction": "Co(solid) + 0.5 H2(g) → CoH*", "rev-vdW-DF2": -0.45, "r²SCAN+rVV10": -0.39, "optB88-vdW": -0.34, "RPBE": -0.45, "range": "0.11 eV, 27% of their mean size (0.11 eV without RPBE)", "signs": "agree"}, "in_rev-vdW-DF2": {"bonded": "Co to 3 Co and 4 Si; H to 1 Co", "bonds_to_the_slab_Å": {"Co1–Si(s)": [2.19, 2.29, 2.29, 2.35], "Co1–Co(s)": [2.44, 2.56, 2.56], "H2–Co(s)": [1.71]}, "own_bonds_Å": {"Co1–H2": 1.63}, "bader_charge_e": -0.45, "bader_charges_e": {"Co1": -0.23, "H2": -0.22}, "work_function_eV": {"clean": 5.15, "with_it": 5.01}, "d_band_centre_of_the_bonded_atoms_when_clean_eV": -1.26, "largest_move_of_a_slab_atom_Å": 0.19, "wavenumbers_cm-1": "139 199 213 234 896 1350", "poses_and_their_eV_above_it_on_the_structures_mesh": [["Co to 3 Co and 4 Si; H to 1 Co", 0.0], ["Co to 3 Co and 4 Si; H to 1 Si", 0.07]], "structure_Å": "Co1 0.00 0.00 0.63; H2 1.36 -0.80 1.04; Si(s) -0.08 0.05 -1.56; Co(s) 1.83 -1.06 -0.59; Co(s) -0.07 2.22 -0.65; Co(s) -1.95 -1.04 -0.65; Si(s) -0.17 -2.23 0.14; Si(s) -1.99 1.15 0.12; Si(s) 1.85 1.26 0.14"}, "run_times": ["a search for a fragment's poses with the learned potential PET-MAD (110 atoms): 146 s on 16 vCPUs (AMD EPYC).", "relaxations with a learned potential, and not DFT (110 atoms): 7 s on one shared H100.", "rev-vdW-DF2 relaxation of a slab, 3 runs (108 to 110 atoms): 32 to 178 s each on 16 vCPUs (AMD EPYC).", "rev-vdW-DF2 single point on a slab, with a search for lower electronic states, 3 runs (108 to 110 atoms): 21 to 331 s each on 16 vCPUs (AMD EPYC).", "r²SCAN+rVV10 single point on a slab, with a search for lower electronic states, 2 runs (108 to 110 atoms): 133 to 135 s each on 16 vCPUs (AMD EPYC).", "optB88-vdW single point on a slab, with a search for lower electronic states, 2 runs (108 to 110 atoms): 38 to 56 s each on 16 vCPUs (AMD EPYC).", "RPBE single point on a slab, with a search for lower electronic states, 2 runs (108 to 110 atoms): 31 to 37 s each on 16 vCPUs (AMD EPYC).", "rev-vdW-DF2 force constants of an adsorbate by finite differences in the DFT code (110 atoms): 134 s on 16 vCPUs (AMD EPYC)."]}